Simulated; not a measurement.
{"formula": "V6MoFe", "space_group": "Cmmm", "property": "electric field gradients and quadrupole couplings", "method": {"name": "r²SCAN", "program": "dft", "known_error": "In our tests on 74 crystals, none a known magnet or with a U, 83 quadrupole couplings lay typically 10% from the measured ones, but small ones can be far off, and in four salts with nearly degenerate d orbitals Fe's Mössbauer splittings were mostly 1.6 to 3 times too large."}, "notes": ["The gradients are for atoms at rest. Vzz is the tensor's principal value of largest size. A coupling is the size of eQVzz/h, for the isotope's tabulated quadrupole moment Q (Stone, IAEA, INDC(NDS)-0833, 2021). A site's number counts its element's sites in the structure's order.", "The gradients are those of the magnetic state, whose order, uneven filling of the orbitals or slight distortion can give a site a gradient or an asymmetry that the structure's symmetry forbids. Where it makes a site's atoms differ, the largest is given. An NQR line leaves out the hyperfine field of that order, which would split it.", "The remaining notes are on the crystal's structure and ground state.", "r²SCAN puts the magnetic metals Cr, Fe and Co too low in energy beside many of their compounds, so one that has been made can seem unstable, most of all where that element is among its competing phases.", "r²SCAN can give a metal moments that are too large, or that the real one lacks, and can choose the wrong order."], "caution": "Some of these results are doubtful; see the notes after them.", "structure": {"cell": {"a": 5.921, "b": 8.538, "c": 4.156}, "sites": [["V", "4e", 0.25, 0.25, 0], ["V", "4h", 0.2535, 0, 0.5], ["V", "4j", 0, 0.2525, 0.5], ["Mo", "2a", 0, 0, 0], ["Fe", "2b", 0.5, 0, 0]], "relaxed_in": "r²SCAN", "starting_structure": "a calculated one from the Alexandria database"}, "values": {"sites": {"V1": {"Vzz_1e21_V_per_m2": -0.62, "asymmetry": 0.58, "Vzz_axis": "at 78° to its shortest bond (to V)", "isotope": "51V", "quadrupole_coupling_size_MHz": 0.78, "highest_NQR_line_MHz": 0.161}, "V2": {"Vzz_1e21_V_per_m2": -0.45, "asymmetry": 0.5, "Vzz_axis": "along c", "isotope": "51V", "quadrupole_coupling_size_MHz": 0.568, "highest_NQR_line_MHz": 0.119}, "V3": {"Vzz_1e21_V_per_m2": -1.2, "asymmetry": 0.19, "Vzz_axis": "along a", "isotope": "51V", "quadrupole_coupling_size_MHz": 1.51, "highest_NQR_line_MHz": 0.322}, "Mo": {"Vzz_1e21_V_per_m2": -4.11, "asymmetry": 0.98, "isotope": "95Mo", "quadrupole_coupling_size_MHz": 2.19, "highest_NQR_line_MHz": 0.58}, "Fe": {"Vzz_1e21_V_per_m2": -0.47, "asymmetry": 0.47}}}, "ground_state": {"method": "r²SCAN", "program": "dft", "energy_above_hull_meV_per_atom": 32, "magnetic_order": "ferrimagnetic", "kind_of_order_is_decided_in_this_method": false}, "notes_on_the_results": {"notes": ["By Löwdin's projections, V1's d orbitals hold 4.00 electrons, and dxy + dx²−y² − (dxz + dyz)/2 − dz² is +0.05, with z along the axis of Vzz; V2's d orbitals hold 3.99 electrons, and dxy + dx²−y² − (dxz + dyz)/2 − dz² is +0.06, with z along the axis of Vzz; V3's d orbitals hold 4.04 electrons, and dxy + dx²−y² − (dxz + dyz)/2 − dz² is +0.01, with z along the axis of Vzz. These counts move charge from anions to cations, so they compare only between sites with like neighbours, and to about 0.03 electron. A positive imbalance makes Vzz more positive, but uneven p orbitals, which aren't counted, often outweigh it.", "At Mo and Fe, a coarser mesh of k-points may change the gradient by up to a quarter, or by 0.04 × 10²¹ V/m² where it is small.", "Where the asymmetry is near 1, Vzz's sign and axis say little.", "The remaining notes are on the crystal's structure and ground state.", "The magnetic order is undecided, since the lowest states are too close to rank with confidence."]}, "run_times": {"this_property": ["r²SCAN single point with electric field gradients, 2 runs (8 atoms, spin-polarised): 1.9 min (3,920 k-points) and 2.1 min (1,872 k-points) on 16 vCPUs.", "r²SCAN single point (8 atoms, 864 k-points, spin-polarised): 39 s on 16 vCPUs (AMD EPYC).", "Together these used 76 vCPU-minutes."]}}